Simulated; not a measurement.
{"formula": "CrN", "space_group": "Fm-3m", "property": "surface energy and band edges", "of": {"face": "(1 1 1)", "termination": "half a plane of Cr, with N at 1.21 Å beneath it as cut"}, "method": {"name": "r²SCAN on a slab, with HSE06 for the band edges that are marked so", "program": "dft", "known_error": "Magnets with a gap are untested, and on ten faces of other crystals ionisation energies were on average 0.8 eV too low in r²SCAN and 0.4 eV off in HSE06, and up to 1.7 and 1.1 too low."}, "notes": ["The slab was started in the crystal's magnetic order, and no other was tried at the face.", "The moments are sizes, for each element's outermost atoms, however deep those lie. Each is within a sphere whose radius is about 0.4 of its atom's shortest bond, so a change in that bond at the face changes the value by that alone.", "The cut leaves half of one plane on each side, and a face that ends in a whole plane can have very different values.", "The cut breaks 68.1 Cr–Cr (2.85 to 3.01 Å) and 40.8 Cr–N (2.06 to 2.08 Å) bonds per nm², for the two new faces together.", "The slab's atoms weren't shaken in DFT, so any distortion that orders the orbitals at the face may have been missed. In our tests with a U on six faces whose ions have a choice of orbitals, shaking lowered two surface energies, by 12 and 23%.", "The slab is bare and stoichiometric. A learned potential (PET-OMat) chose its cut and starting positions, from which r²SCAN relaxed it, with its middle held. A reconstruction may have been missed.", "The remaining notes are on the crystal's structure and ground state.", "r²SCAN can choose the wrong magnetic order, or give one to a crystal that really has none."], "caution": "Some of these results are doubtful; see the notes after them.", "values": {"surface_energy_J_per_m2": 3.19, "ionisation_energy_eV": 4.23, "electron_affinity_eV": 3.95, "ionisation_energy_hse06_eV": 4.1, "electron_affinity_hse06_eV": 2.63, "gap_at_face_eV": 0.28, "tensile_surface_stress_averaged_over_directions_N_per_m": 0.1, "outer_atoms_move_out_from_slab_middle_A": {"Cr": -0.33}, "moment_within_spheres_of_topmost_atoms_μB": {"Cr": 1.94}, "their_moment_within_spheres_in_the_crystal_μB": {"Cr": 2.33}}, "structure": {"cell": {"a": 4.142}, "sites": [["Cr", "4a", 0, 0, 0], ["N", "4b", 0.5, 0.5, 0.5]], "relaxed_in": "r²SCAN", "starting_structure": "a measured one from the Crystallography Open Database", "slab": {"atoms": 64, "thickness_A": 19.3, "surface_cell": {"a": 5.1, "b": 5.76, "gamma": 90.0}}}, "ground_state": {"method": "r²SCAN", "program": "dft", "energy_above_hull_meV_per_atom": 0, "magnetic_order": "antiferromagnetic"}, "notes_on_the_results": {"notes": ["Relaxed in the learned potential, the crystal itself gains a little by distorting, which may have lowered this surface energy by up to 0.22 J/m².", "HSE06 changes the step in potential across the face by 0.9 eV, far more than usual, so its band edges are less sure.", "Another cut of this face gives 3.48 J/m².", "The remaining notes are on the crystal's structure and ground state.", "In its magnetic order, a distortion strains the crystal by up to 1.7% and shifts atoms by up to 0.08 Å, which is averaged out in the structure that is given.", "Calculated moments can open a gap as narrow as this crystal's in one that is really a metal, as r²SCAN's do in TaSe₂, though a real gap may also be wider."]}, "run_times": {"this_property": ["The learned potential PET-OMat, first guess at the structure, which DFT may not use (8 atoms): 10 s on 4 vCPUs (AMD EPYC).", "The learned potential PET-OMat, screening and relaxations of candidate slabs, 4 runs (at most 96 atoms): from 36 s (1 face) to 1.9 min (7 faces) on 16 vCPUs, summing to 3.8 min.", "r²SCAN relaxation in a fixed cell, 8 runs (spin-polarised, cell with vacuum): from 3.3 min (48 atoms, 15 k-points, 6 steps) to 21 min (104 atoms, 12 k-points, 4 steps) on 16 vCPUs, summing to 84 min.", "r²SCAN single point, 13 runs (spin-polarised): from 30 s (8 atoms, 540 k-points) to 10 min (104 atoms, 20 k-points, cell with vacuum) on 16 vCPUs, summing to 36 min.", "r²SCAN single point, 2 runs (8 atoms, spin-polarised): 27 s (456 k-points) and 46 s (420 k-points) on 4 vCPUs (AMD EPYC).", "r²SCAN single point with band energies, 4 runs (spin-polarised, cell with vacuum): from 5.6 min (72 atoms, 24 k-points, bands at 29 k-points) to 49 min (104 atoms, 20 k-points, bands at 20 k-points) on 16 vCPUs (AMD EPYC), summing to 68 min.", "r²SCAN single point with band energies, 2 runs (8 atoms, bands at 1 k-point, spin-polarised): 15 s (108 k-points) and 19 s (256 k-points) on 4 vCPUs (AMD EPYC).", "HSE06 single point with band energies (8 atoms, 108 k-points, bands at 8 k-points, spin-polarised): 84 s on 16 vCPUs (Intel Xeon).", "HSE06 single point, 3 runs (12 k-points, spin-polarised, cell with vacuum): from 26 min (40 atoms) to 61 min (48 atoms) on 16 vCPUs (AMD EPYC), summing to 1.9 h.", "HSE06 single point, unfinished (72 atoms, 6 k-points, spin-polarised, cell with vacuum): 6.3 h on 16 vCPUs (Intel Xeon).", "Together these used 183 vCPU-hours.", "These runs were for 4 cuts of its faces together."]}}